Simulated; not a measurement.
{"formula": "CsPbCl3", "space_group": "Pm-3m", "property": "the bulk modulus, at the volume where the RPA's energy is least", "method": {"name": "the RPA on the bulk modulus, starting from the crystal as relaxed in r²SCAN+rVV10", "program": "VASP 6.6.1; our DFT code", "by_quantity": ["bulk modulus: RPA"], "in_general": "Exact exchange plus correlation in the random-phase approximation (RPA), on r²SCAN's orbitals, at five volumes, without vibrations. The ground state's own method gives the curve's shape. Against measurements listed by Goldzak et al. (2022) and Levämäki et al. (2014), it missed on average by 2% for seven simple insulators, 4% for ten nonmagnetic transition metals and 7% for five soft metals. r²SCAN missed by 3, 8 and 6%. VASP gives the exchange and correlation energies, or our DFT code for a soft metal, and in a check the other repeats them. Our own scripts choose the cells, combine and extrapolate the runs, and fit the curve.", "caveats": ["The error is judged from the energies' scatter and their changes with the settings, and from the error of the volume, on which a modulus depends steeply. It leaves out the RPA's own error."]}, "notes": ["VASP calculated the energy by the RPA, with exact exchange, on r²SCAN's orbitals, at 29.17, 32.24, 35.63, 39.38 and 43.52 Å³ per atom.", "The error is judged from the energies' scatter and their changes with the settings, and from the error of the volume, on which a modulus depends steeply. It leaves out the RPA's own error. The calculations went as far as 64 k-points."], "values": {"bulk_modulus_by_the_RPA_in_GPa": 27}, "structure": {"cell": {"a": 5.627}, "sites": [["Cs", "1a", 0, 0, 0], ["Pb", "1b", 0.5, 0.5, 0.5], ["Cl", "3c", 0, 0.5, 0.5]], "relaxed_in": "r²SCAN+rVV10", "starting_structure": "a calculated one from the Materials Project"}, "notes_on_the_results": {"notes": ["Bulk modulus by the RPA: 27 ± 2 GPa, at zero pressure and without vibrations. That is at 35.87 Å³ per atom, where its energy is least.", "From the same cells r²SCAN+rVV10 gives 27 GPa, at its own 35.63 Å³ per atom.", "At those volumes the RPA's energy lies 152, 38, 0, 23 and 94 meV per atom above the lowest of them, and r²SCAN+rVV10's figures are 142, 33, 0, 27 and 100.", "r²SCAN+rVV10's curve is scaled and tilted to fit the RPA's energies, which scatter about it by 0.8 meV per atom. The symmetry is kept, so nothing here tests whether the crystal is stable."], "on_the_method": {"uncertainty_of_the_calculation": {"bulk modulus": "1.4 GPa"}}}, "run_times": {"this_calculation": ["Our DFT code, r²SCAN+rVV10 relaxation in a fixed cell, 5 runs (5 atoms, 256 k-points, 1 step): 6 to 9 s each on 4 vCPUs, summing to 34 s."]}}